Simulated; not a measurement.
{"formula": "Ti2AgAl", "space_group": "P4/mmm", "property": "relaxed structure and formation energy", "method": {"name": "r²SCAN", "program": "dft", "known_error": "On alloys and other crystals with few anions or none in our tests, it missed measured formation enthalpies by 0.05 eV per atom and volumes by 1.5% on average. Its competing phases and elements may have used any of our builds. Put on one zero, their energies agreed within 0.13 meV per atom in nine of ten, but about one magnetic run in fifty ended in another state."}, "notes": ["A learned potential took the relaxation's first steps, and DFT finished it. No distortion of lower symmetry was looked for, except any that an order of spins or orbitals brings, so the crystal may be unstable against one.", "The hull is built from a list of measured and predicted phases of these elements, in the same method. Most of those were relaxed by a learned potential and then loosely by DFT, which in a few left the potential's cell as it was.", "In our tests the cohesive energies of 22 transition metals missed by 0.4 eV per atom on average, and a compound carries its elements' errors in proportion.", "The states at the Fermi level are averaged over about 0.1 eV.", "The formation energy is relative to ω-Ti (lower in r²SCAN than its usual form), fcc Ag and fcc Al.", "Our list of phases has no other structure of this formula, so none was compared.", "r²SCAN can give a metal moments that are too large, or that the real one lacks, and can choose the wrong order."], "caution": "Some of these results are doubtful; see the notes after them.", "structure": {"cell": {"a": 3.948, "c": 4.259}, "sites": [["Ti", "2e", 0, 0.5, 0.5], ["Ag", "1a", 0, 0, 0], ["Al", "1c", 0.5, 0.5, 0]], "relaxed_in": "r²SCAN", "before_relaxation": {"source": "a calculated one from the Alexandria database", "space_group": "P4/mmm", "cell": {"a": 3.972, "c": 4.244}, "sites": [["Ti", "2e", 0, 0.5, 0.5], ["Ag", "1a", 0, 0, 0], ["Al", "1c", 0.5, 0.5, 0]]}}, "values": {"formation_energy_eV_per_atom": -0.208, "energy_above_hull_meV_per_atom": 51, "cohesive_energy_eV_per_atom": 4.17, "band_gap_eV": 0.0, "states_at_fermi_level_per_eV_per_atom": 0.59, "unenhanced_sommerfeld_coefficient_mJ_per_K2_per_mol_of_atoms": 1.39, "density_g_per_cm3": 5.77, "volume_Å3_per_atom": 16.6, "magnetic_order": "ferromagnetic", "kind_of_order_is_decided_in_this_method": false, "net_moment_μB_per_formula_unit": 2.12, "dimensions_of_bonding": 3, "is_polar": false, "nearest_neighbours_Å": {"Ag–Al": 2.79, "Ti–Ti": 2.79}, "neighbours": {"Ti": "4 Ti at 2.79 Å, 4 Ag at 2.90 Å and 4 Al at 2.90 Å [cuboctahedron]", "Ag": "4 Al at 2.79 Å and 8 Ti at 2.90 Å [cuboctahedron]", "Al": "4 Ag at 2.79 Å and 8 Ti at 2.90 Å [cuboctahedron]"}, "shortest_distances_of_other_pairs_Å": {"Ag–Ag": 3.95, "Al–Al": 3.95}, "lowest_mixture_of_other_formulas": [{"formula": "Ti3Al", "space_group": "P6_3/mmc", "share_of_atoms": 0.5, "formation_energy_eV_per_atom": -0.296, "structure_is_from": "the Materials Project"}, {"formula": "TiAl", "space_group": "P4/mmm", "share_of_atoms": 0.25, "formation_energy_eV_per_atom": -0.444, "structure_is_from": "the Materials Project"}, {"formula": "Ag", "share_of_atoms": 0.25}], "energy_above_that_mixture_meV_per_atom": 51}, "notes_on_the_results": {"notes": ["The magnetic order is undecided, since the lowest states are too close to rank with confidence."]}, "run_times": {"relaxation_and_ground_state": ["The learned potential PET-MAD, first guess at the structure, which DFT may not use (4 atoms): 8 s on 4 vCPUs (AMD EPYC).", "r²SCAN single point, 15 runs: from 6 s (4 atoms, 490 k-points, light settings) to 28 s (16 atoms, 160 k-points, spin-polarised, light settings) on 4 vCPUs (Intel Xeon), summing to 3.5 min.", "r²SCAN single point, 5 runs (spin-polarised): from 17 s (8 atoms, 686 k-points) to 64 s (16 atoms, 864 k-points) on 16 vCPUs (Intel Xeon), summing to 3.0 min.", "r²SCAN relaxation (4 atoms, 588 k-points, spin-polarised, 5 steps): 15 s on 4 vCPUs (Intel Xeon).", "r²SCAN relaxation, 8 runs (spin-polarised): from 16 s (4 atoms, 3,136 k-points, 6 steps) to 2.5 min (16 atoms, 864 k-points, 6 steps) on 16 vCPUs (Intel Xeon), summing to 6.8 min.", "r²SCAN single point with band energies (4 atoms, 3,456 k-points, bands at 298 k-points, spin-polarised): 23 s on 16 vCPUs (Intel Xeon).", "Together these used 3.0 vCPU-hours."]}}